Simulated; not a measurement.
{"formula": "Na2(NH3)3BC3N3", "space_group": "Cmc2_1", "property": "electronic permittivity and Born charges", "method": {"name": "HSE06 perturbation theory, with the ions held, on the structure from r²SCAN+rVV10", "program": "dft", "known_error": "In our tests of HSE06 on 19 crystals without moments, the electronic permittivity was typically 2% from the measured one, and at worst 35% too low, but no tested crystal was molecular or hydrogen-bonded."}, "notes": ["The indices and the reflectance, at normal incidence, hold well below the gap and above the vibrations, and the polarisability is by Clausius and Mossotti's relation. A single permittivity is a mean over directions, and the single index and the reflectance follow from the mean electronic permittivity. The principal indices are listed lowest first, and the birefringence is their spread.", "Tensors have x along a and y in the plane of a and b, and a Born tensor is that of the atom at its site's listed position, with a row for each direction of the field. An element's sites are numbered in the structure's order.", "The structure's stability wasn't tested in HSE06.", "The remaining notes are on the crystal's structure and ground state.", "The gap in r²SCAN+rVV10 is typically 20 to 30% too narrow, by our tests."], "structure": {"cell": {"a": 7.863, "b": 10.366, "c": 11.376}, "sites": [["Na", "4a", 0, 0.0269, 0], ["Na", "4a", 0, 0.141, 0.2399], ["B", "4a", 0, 0.2832, 0.8386], ["C", "4a", 0, 0.1703, 0.756], ["C", "8b", 0.1623, 0.3484, 0.8742], ["N", "4a", 0, 0.085, 0.6882], ["N", "4a", 0, 0.373, 0.2126], ["N", "8b", 0.2127, 0.0979, 0.4028], ["N", "8b", 0.2577, 0.1444, 0.0835], ["H", "4a", 0, 0.3773, 0.1233], ["H", "8b", 0.1036, 0.4233, 0.2402], ["H", "8b", 0.163, 0.3612, 0.6543], ["H", "8b", 0.1942, 0.4195, 0.5242], ["H", "8b", 0.2193, 0.267, 0.5482]], "relaxed_in": "r²SCAN+rVV10", "starting_structure": "a calculated one from the Materials Cloud three-dimensional crystals database, as copied in the data set Massive Atomic Diversity"}, "values": {"electronic_permittivity": 2.51, "refractive_index": 1.58, "principal_refractive_indices": [1.548, 1.568, 1.632], "birefringence": 0.084, "reflectance_below_the_gap": 0.051, "electronic_polarisability_Å3_per_formula_unit": 18.5, "electronic_permittivity_tensor": [[2.66, 0, 0], [0, 2.46, 0], [0, 0, 2.4]], "born_charges_e": [{"site": "Na1", "mean": 1.27, "tensor": [[1.32, 0, 0], [0, 1.28, -0.18], [0, -0.04, 1.2]]}, {"site": "Na2", "mean": 1.14, "tensor": [[1.36, 0, 0], [0, 1.13, 0.21], [0, -0.12, 0.93]]}, {"site": "B", "mean": -0.95, "tensor": [[-1.07, 0, 0], [0, -0.87, -0.06], [0, -0.16, -0.91]]}, {"site": "C1", "mean": 0.84, "tensor": [[-0.28, 0, 0], [0, 1.62, 1.21], [0, 1.27, 1.19]]}, {"site": "C2", "mean": 0.89, "tensor": [[2.04, 1.24, 0.8], [1.09, 0.4, 0.21], [0.91, 0.27, 0.24]]}, {"site": "N1", "mean": -1.34, "tensor": [[-0.69, 0, 0], [0, -1.9, -0.89], [0, -1.03, -1.44]]}, {"site": "N2", "mean": -0.65, "tensor": [[-0.59, 0, 0], [0, -0.85, -0.05], [0, -0.01, -0.52]]}, {"site": "N3", "mean": -1.4, "tensor": [[-2.24, -0.85, 0.53], [-0.72, -1.07, 0.14], [0.59, 0.33, -0.89]]}, {"site": "N4", "mean": -0.79, "tensor": [[-0.77, 0.05, -0.18], [-0.07, -0.7, -0.01], [-0.18, 0.06, -0.89]]}, {"site": "H1", "mean": 0.23, "tensor": [[0.19, 0, 0], [0, 0.32, 0.07], [0, 0.14, 0.18]]}, {"site": "H2", "mean": 0.24, "tensor": [[0.2, -0.16, 0.03], [-0.12, 0.29, 0.04], [0.04, -0.03, 0.22]]}, {"site": "H3", "mean": 0.28, "tensor": [[0.22, 0.06, -0.14], [0.1, 0.17, -0.13], [-0.04, -0.06, 0.44]]}, {"site": "H4", "mean": 0.23, "tensor": [[0.16, 0.01, -0.01], [0.16, 0.33, -0.01], [-0.13, -0.07, 0.21]]}, {"site": "H5", "mean": 0.28, "tensor": [[0.28, -0.16, -0.15], [-0.17, 0.21, 0.09], [-0.13, 0.13, 0.35]]}]}, "ground_state": {"method": "r²SCAN+rVV10", "program": "dft", "energy_above_hull_meV_per_atom": 179, "magnetic_order": "none"}, "run_times": {"this_property": ["HSE06 single point (42 atoms, 16 k-points): 21 s on 16 vCPUs (AMD EPYC).", "HSE06 DFPT permittivity and Born charges with their ground state (42 atoms, 16 k-points, further k-points of its own for the field's response): 41 s on 32 vCPUs (AMD EPYC).", "Together these used 27 vCPU-minutes."]}}